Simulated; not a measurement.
{"fragment": "cyclo[CH(SiH)CHCHCHCH]", "formula": "SiC5H6", "face": "ZrSi₂(021)", "about": "Part of a network of reactions for the thermal atomic layer deposition of ZrSi2 on itself. The slab was cut from the crystal at rev-vdW-DF2's lattice (a = 3.698, b = 14.789, c = 3.674 Å), and is 8.9 Å thick, with its lowest 56% of atoms held and Si outermost. In rev-vdW-DF2 it had the lowest surface energy, by only 2.8%, of 36 endings of 9 low-index faces that aren't polar, each in its smallest cell, at chemical potentials midway between those of the film's equilibria with its two neighbouring solids. In rev-vdW-DF2's tests of this slab with Cl, CO and an adatom, a finer k-mesh than the energies' moved an energy of adsorption by up to 0.02 eV (1.3%), a wider cell (where the site was the same) by 0.03 eV (2.3%), and more held layers by 0.10 eV (7.1%), where the percentages are of those energies' mean size. By rev-vdW-DF2's static energies this ending would take up more Si even at the film's Si-poor limit, so a lone fragment here binds to a face that would probably be partly covered.", "method": "Plane-wave PAW DFT. rev-vdW-DF2 made the structures and vibrations, from starts that learned potentials proposed, and r²SCAN+rVV10, optB88-vdW and RPBE are single points on those structures. optB88-vdW is close kin to rev-vdW-DF2, so their agreement shows little, and RPBE has no dispersion, so it binds large fragments too weakly. A star marks what is adsorbed. Each fragment is alone in its cell on a clean face, where a film that grows is crowded and rough. Energies are electronic, with no zero-point energy unless they say so. The slab is Zr18Si36, with its lowest 30 atoms held, in a cell of 0.92 nm² by 27.5 Å, with a dipole correction. Its k-mesh is 2×2 shifted for structures and 3×3 for energies, which are extrapolated from a Gaussian smearing of 0.2 eV. Each energy had a search for lower electronic states. rev-vdW-DF2's also tested for a magnet, and the other methods have spin only where it found one. Free molecules and solids were relaxed in rev-vdW-DF2 too, in cells and meshes of their own, and each method has one cutoff for them and the slab. Atoms count as bonded within 1.22 times the sum of their covalent radii plus 0.1 Å, and hollows of different stacking aren't told apart. Wavenumbers are with the slab held still, so by the reduced mass the stretch of a bond to one of its atoms is too low, by up to about half where that atom is much the lighter.", "search": "The learned potential PET-MAD relaxed 112 starts, which were made by docking it at random sites. It then tried 96 changes to the lowest. Another learned potential relaxed 144 more starts. DFT relaxed 5 of the proposed structures.", "known_errors": ["Against 9 binding energies of H, O and small molecules on Ru, Rh and Ir, derived from measurements, the mean absolute error was 0.33 eV (29% of the mean size) in rev-vdW-DF2, 0.49 (43%) in r²SCAN+rVV10, 0.33 (29%) in optB88-vdW and 0.29 (25%) in RPBE. In rev-vdW-DF2, all of them were too strong. RPBE's error is mostly that of NH₃ and two alkanes, which it binds too weakly or not at all. In rev-vdW-DF2, 7 differences between them of over 0.2 eV (0.61 on average) were 25% off, and 100% had the right sign. So rev-vdW-DF2 missed our pass mark (0.2 eV and 25%, with differences under 50% off and 85% right in sign). Trends between faces are barely tested. No measured case had a halogen, a precursor or a large ligand, or was on Mo or a compound.", "A random 75 early fragments were searched again, about three times as hard and from another seed. In rev-vdW-DF2 that found a state over 0.1 eV lower (3% of a mean formation energy) in 6 of them, by at most 0.8 eV. The larger ones among them had had about 50 to 65 starts on PET-MAD, where later ones have 112."], "first_starts_that_became_something_else_on_PET-MAD": {"[CH]1[CH][CH]2[SiH][CH]2[CH]1*": 13, "cyclo[CCHCH(SiH)CHCH]* + H*": 3, "[CH]1[CH][CH]2[Si][CH]2[CH]1* + H*": 2, "(Cp)* + SiH*": 1}, "formation_energy_eV": {"reaction": "SiH4(g) + 5 CH4(g) → cyclo[CH(SiH)CHCHCHCH]* + 9 H2(g)", "rev-vdW-DF2": 4.69, "r²SCAN+rVV10": 5.32, "optB88-vdW": 4.8, "RPBE": 6.54, "range": "1.85 eV, 35% of their mean size (0.63 eV without RPBE)", "signs": "agree"}, "in_rev-vdW-DF2": {"bonded": "Si to 2 Si and 1 Zr; C to 1 Si (×2)", "bonds_to_the_slab_Å": {"Si1–Si(s)": [2.42, 2.5], "Si1–Zr(s)": [2.8], "C5–Si(s)": [1.97], "C11–Si(s)": [2.0]}, "own_bonds_Å": {"Si1–H2": 1.5, "Si1–C3": 1.94, "C3–C5": 1.56, "C5–C7": 1.5, "C7–C9": 1.36, "C3–C11": 1.56, "C9–C11": 1.49}, "bader_charge_e": -1.14, "bader_charges_e": {"Si1": 1.18, "C3": -0.6, "C5": -0.55, "C7": -0.1, "C9": -0.09, "C11": -0.51}, "work_function_eV": {"clean": 4.95, "with_it": 4.11}, "d_band_centre_of_the_bonded_atoms_when_clean_eV": 1.29, "largest_move_of_a_slab_atom_Å": 0.2, "poses_and_their_eV_above_it_on_the_structures_mesh": [["Si to 2 Si and 1 Zr; C to 1 Si (×2)", 0.0], ["Si to 2 Si and 2 Zr; H to 1 Zr", 0.06], ["Si to 2 Si and 1 Zr; C to 1 Zr; C to 1 Si", 0.28], ["Si to 1 Si and 1 Zr; C to 1 Si and 1 Zr; H to 1 Zr", 0.3]], "structure_Å": "Si1 0.00 0.00 1.13; H2 0.55 0.88 2.22; C3 -1.09 -1.38 1.95; H4 -1.13 -1.15 3.03; C5 -2.57 -1.46 1.46; H6 -3.22 -0.74 1.96; C7 -2.92 -2.90 1.71; H8 -3.95 -3.27 1.73; C9 -1.81 -3.66 1.91; H10 -1.82 -4.72 2.13; C11 -0.56 -2.84 1.82; H12 0.19 -3.08 2.59; Zr(s) -0.16 -1.01 -1.47; Si(s) -0.86 1.62 -0.44; Si(s) 2.20 -0.54 0.08; Si(s) -2.75 -1.42 -0.51; Si(s) 0.30 -3.43 0.11"}, "run_times": ["a search for a fragment's poses with the learned potential PET-MAD (66 atoms): 606 s on 16 vCPUs (Intel Xeon).", "relaxations with a learned potential, and not DFT (66 atoms): 30 s on one shared H100.", "rev-vdW-DF2 relaxation of a slab, 6 runs (54 to 66 atoms): 18 to 213 s each on 16 vCPUs (AMD EPYC, Intel Xeon).", "rev-vdW-DF2 single point on a slab, with a search for lower electronic states, 4 runs (54 to 66 atoms): 10 to 436 s each on 16 vCPUs (AMD EPYC, Intel Xeon).", "r²SCAN+rVV10 single point on a slab, with a search for lower electronic states, 2 runs (54 to 66 atoms): 69 to 227 s each on 16 vCPUs (AMD EPYC, Intel Xeon).", "optB88-vdW single point on a slab, with a search for lower electronic states, 2 runs (54 to 66 atoms): 44 to 75 s each on 16 vCPUs (Intel Xeon).", "RPBE single point on a slab, with a search for lower electronic states, 2 runs (54 to 66 atoms): 35 to 42 s each on 16 vCPUs (AMD EPYC, Intel Xeon).", "rev-vdW-DF2 force constants of an adsorbate by finite differences in the DFT code, 2 runs (66 atoms): 279 to 841 s each on 16 vCPUs (AMD EPYC, Intel Xeon)."]}